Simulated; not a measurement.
{"formula": "C10H16O5", "space_group": "P1", "property": "orbital make-up of the electronic states", "method": {"name": "r²SCAN+rVV10, with Löwdin's projections of the states", "program": "our DFT code", "known_error": "In our tests on 61 crystals, our DFT code and VASP agreed within 0.05 eV on a centre and 1 point on a share nine times in ten, but another choice of orbitals often changes a share by 10 to 60% of itself, and typically moves a centre by 0.1 eV, or by 0.3 for an early metal's d and 0.7 for a metal's p."}, "notes": ["Our DFT code projects the states on free atoms' orbitals, made orthogonal by Löwdin's method, and our own script averages over energy, so counts and shares are approximate.", "A shell's centre is the mean energy of the middle 80% of its filled states, over all its element's atoms, and its marks are the means around their 10% and 90% points. Its count includes its share of the bonds, so a formally empty shell has one too.", "What a shell has below the lowest energy that is counted, as in the 2s bands of N, O and F, is left out, so its count can be short.", "Energies are from the valence-band top, and states are counted down to −12 eV. A shell may have gaps between its marks, so its centre is a mean and needn't be a level. Weight in a distant band can pull a mark far out, and the centre too.", "The shares of the highest filled and the lowest empty state are means over any states that are degenerate with them. Those within 0.3 eV can differ, since a flatter band nearby can outweigh that state.", "The rest of the states lies in shells that aren't named, such as most elements' outer s, or in no orbital, as between the atoms.", "The remaining notes are on the crystal's structure and ground state.", "In a crystal of molecules, the gap in r²SCAN+rVV10 was typically 35 to 45% narrower than by G₀W₀ in our tests."], "structure": {"cell": {"a": 5.884, "b": 6.654, "c": 7.183, "alpha": 73.98, "beta": 73.5, "gamma": 70.57}, "sites": [["C", "1a", 0, 0, 0], ["C", "1a", 0.0224, 0.9419, 0.8034], ["C", "1a", 0.1078, 0.5366, 0.6857], ["C", "1a", 0.2888, 0.6726, 0.6155], ["C", "1a", 0.4064, 0.3347, 0.1703], ["C", "1a", 0.658, 0.1897, 0.1978], ["C", "1a", 0.7506, 0.2386, 0.3525], ["C", "1a", 0.8146, 0.8332, 0.8539], ["C", "1a", 0.844, 0.6812, 0.7217], ["C", "1a", 0.876, 0.8338, 0.1548], ["H", "1a", -0.0035, 0.0873, 0.6856], ["H", "1a", 0.1367, 0.441, 0.5752], ["H", "1a", 0.1443, 0.4235, 0.8231], ["H", "1a", 0.1778, 0.9943, 0.0242], ["H", "1a", 0.2705, 0.3129, 0.3082], ["H", "1a", 0.353, 0.2938, 0.055], ["H", "1a", 0.3939, 0.8649, 0.3696], ["H", "1a", 0.4092, 0.5045, 0.1279], ["H", "1a", 0.4797, 0.571, 0.6043], ["H", "1a", 0.6227, 0.2178, 0.4957], ["H", "1a", 0.6372, 0.9592, 0.8567], ["H", "1a", 0.7149, 0.5832, 0.7919], ["H", "1a", 0.7633, 0.4056, 0.3083], ["H", "1a", 0.7936, 0.7796, 0.5826], ["H", "1a", 0.9312, 0.1261, 0.3672], ["H", "1a", 0.9812, 0.7256, 0.2643], ["O", "1a", 0.2607, 0.796, 0.7589], ["O", "1a", 0.2522, 0.8065, 0.432], ["O", "1a", 0.6518, 0.9662, 0.2516], ["O", "1a", 0.8247, 0.205, 0.0109], ["O", "1a", 0.8257, 0.7094, 0.0526]], "relaxed_in": "r²SCAN+rVV10", "starting_structure": "a measured one from the Crystallography Open Database"}, "values": {"filled_shells": {"C 2p": {"electrons_per_atom": 2.7, "centre_eV": -4.63, "lower_mark_eV": -8.7, "upper_mark_eV": -1.6}, "H 1s": {"electrons_per_atom": 0.7, "centre_eV": -4.73, "lower_mark_eV": -9.7, "upper_mark_eV": -1.5}, "O 2p": {"electrons_per_atom": 4.5, "centre_eV": -3.31, "lower_mark_eV": -8.5, "upper_mark_eV": -0.4}}, "shares_within_0.3_eV_of_the_valence_band_top_percent": {"O 2p": 62, "C 2p": 26, "H 1s": 10, "the rest": 3}, "shares_within_0.3_eV_of_the_conduction_band_bottom_percent": {"H 1s": 45, "C 2p": 16, "O 2p": 1, "the rest": 38}, "shares_of_the_highest_filled_state_percent": {"O 2p": 59, "C 2p": 28, "H 1s": 11, "the rest": 3}, "shares_of_the_lowest_empty_state_percent": {"H 1s": 47, "C 2p": 15, "O 2p": 1, "the rest": 38}}, "ground_state": {"method": "r²SCAN+rVV10", "program": "our DFT code", "energy_above_hull_meV_per_atom": 186, "magnetic_order": "none"}, "notes_on_the_results": {"notes": ["The remaining notes are on the crystal's structure and ground state.", "Its volume ends 7% smaller than in the measured structure from which it began. The calculation leaves out thermal and zero-point expansion."]}, "run_times": {"this_property": ["Our DFT code, r²SCAN+rVV10 single point with density of states (31 atoms, 80 k-points, 810-point k-mesh for the density of states): 61 s on 16 vCPUs (AMD EPYC)."]}}